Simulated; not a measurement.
{"formula": "Ba3In2Si3", "space_group": "Cmcm", "property": "relaxed structure and formation energy", "method": {"name": "r²SCAN", "program": "dft", "known_error": "On alloys and other crystals with few anions or none in our tests, it missed measured formation enthalpies by 0.05 eV per atom and volumes by 1.5% on average. Its competing phases and elements may have used any of our builds. Put on one zero, their energies agreed within 0.13 meV per atom in nine of ten, but about one magnetic run in fifty ended in another state."}, "notes": ["The hull is built from a list of measured and predicted phases of these elements, in the same method. Most of those were relaxed by a learned potential and then loosely by DFT, which in a few left the potential's cell as it was.", "The states at the Fermi level are averaged over about 0.1 eV.", "A label such as Ba1 counts that element's sites, in the structure's order.", "The formation energy is relative to bcc Ba, tetragonal In and diamond Si.", "Our list of phases has no other structure of this formula, so none was compared."], "structure": {"cell": {"a": 4.684, "b": 13.062, "c": 15.827}, "sites": [["Ba", "4c", 0, 0.1545, 0.25], ["Ba", "8f", 0, 0.4347, 0.1057], ["In", "8f", 0, 0.2613, 0.5934], ["Si", "4c", 0, 0.8475, 0.25], ["Si", "8f", 0, 0.1391, 0.0477]], "relaxed_in": "r²SCAN", "before_relaxation": {"source": "a guess, made by putting other elements into a known structure and scaling its cell", "space_group": "Cmcm", "cell": {"a": 4.714, "b": 13.282, "c": 15.567}, "sites": [["Ba", "4c", 0, 0.1407, 0.25], ["Ba", "8f", 0, 0.4262, 0.1041], ["In", "8f", 0, 0.2684, 0.5977], ["Si", "4c", 0, 0.8287, 0.25], ["Si", "8f", 0, 0.1611, 0.0431]]}}, "values": {"formation_energy_eV_per_atom": -0.428, "energy_above_hull_meV_per_atom": 128, "cohesive_energy_eV_per_atom": 3.54, "band_gap_eV": 0.0, "states_at_fermi_level_per_eV_per_atom": 0.21, "unenhanced_sommerfeld_coefficient_mJ_per_K2_per_mol_of_atoms": 0.49, "density_g_per_cm3": 4.98, "volume_Å3_per_atom": 30.26, "magnetic_order": "none", "dimensions_of_bonding": 3, "is_polar": false, "nearest_neighbours_Å": {"In–Si": 2.75, "Ba–Si": 3.21}, "neighbours": {"Ba1": "5 Si (2 at 3.21, 2 at 3.44 and 1 at 4.01 Å), 4 In at 3.58 Å and 6 Ba (2 at 4.31 and 4 at 4.35 Å)", "Ba2": "7 Si at 3.46 to 3.97 Å, 4 In (2 at 3.48, 1 at 3.88 and 1 at 3.98 Å) and 4 Ba (1 at 3.75, 1 at 4.31 and 2 at 4.35 Å)", "In": "4 Si (1 at 2.75, 2 at 2.78 and 1 at 2.86 Å), 6 Ba at 3.48 to 3.98 Å and 2 In at 3.78 Å", "Si1": "2 In at 2.86 Å (120° apart) and 7 Ba (2 at 3.44, 4 at 3.46 and 1 at 4.01 Å)", "Si2": "3 In (1 at 2.75 and 2 at 2.78 Å) and 5 Ba (1 at 3.21, 2 at 3.51 and 2 at 3.67 Å) [1 more Ba at 3.97 Å]"}, "shortest_distances_of_other_pairs_Å": {"Si–Si": 3.93}, "lowest_mixture_of_other_formulas": [{"formula": "Ba3Si4", "space_group": "P4_2/mnm", "share_of_atoms": 0.438, "formation_energy_eV_per_atom": -0.513, "structure_is_from": "the Materials Project"}, {"formula": "BaIn2", "space_group": "Imma", "share_of_atoms": 0.375, "formation_energy_eV_per_atom": -0.655, "structure_is_from": "the Materials Project"}, {"formula": "BaSi2", "space_group": "Pnma", "share_of_atoms": 0.188, "formation_energy_eV_per_atom": -0.456, "structure_is_from": "the Materials Project"}], "energy_above_that_mixture_meV_per_atom": 128}, "notes_on_the_results": {"notes": ["DFT reaches this structure both by itself and after a learned potential has taken the relaxation's first steps. No distortion of lower symmetry was looked for, except any that an order of spins or orbitals brings, so the crystal may be unstable against one.", "No moments survive from a start with parallel spins.", "It has no gap, as the valence and conduction bands overlap, by at least 0.38 eV."]}, "run_times": {"relaxation_and_ground_state": ["The learned potential PET-MAD, first guess at the structure, which DFT may not use (16 atoms): 11 s on 4 vCPUs (Intel Xeon).", "r²SCAN single point, 3 runs (16 atoms): from 14 s (24 k-points, spin-polarised) to 20 s (80 k-points, light settings) on 4 vCPUs (AMD EPYC), summing to 51 s.", "r²SCAN single point, 2 runs (16 atoms): 10 s (80 k-points, spin-polarised, light settings) and 12 s (192 k-points) on 16 vCPUs (AMD EPYC).", "r²SCAN relaxation, 2 runs (16 atoms): 13 s (40 k-points, 7 steps) and 20 s (96 k-points, 8 steps) on 16 vCPUs (AMD EPYC).", "r²SCAN single point with band energies, 3 runs (16 atoms, 96 k-points): from 12 s (bands at 33 k-points) to 24 s (bands at 118 k-points) on 16 vCPUs (AMD EPYC), summing to 48 s.", "Together these used 32 vCPU-minutes."]}}